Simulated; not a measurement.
{"formula": "Co7Ru", "space_group": "Fm-3m", "property": "Bader charges", "method": {"name": "r²SCAN, with Bader's analysis of the density", "program": "our DFT code", "known_error": "In our tests on over 100 crystals, our DFT code's and VASP's mean charges of an element differed by 0.01 e in the median, and by about 0.3 e at most, in perchlorates, where our DFT code's match a calculation with all the electrons."}, "notes": ["A Bader charge is not an oxidation state: in a salt it's usually smaller, and in an alloy it also counts how the atoms share the space.", "Our own script averages the atoms' charges, and gives any maximum of the density on a bond between two like atoms of a non-metal or metalloid to those atoms.", "Electrons between the atoms, as in an electride, count as an atom's unless the density has a maximum there.", "The remaining notes are on the crystal's structure and ground state.", "r²SCAN puts the magnetic metals Cr, Fe and Co too low in energy beside many of their compounds, so one that has been made can seem unstable, most of all where that element is among its competing phases.", "r²SCAN can give a metal moments that are too large, or that the real one lacks, and can choose the wrong order."], "caution": "The crystal's structure or ground state is in some doubt; see the notes after the results.", "structure": {"cell": {"a": 7.149}, "sites": [["Co", "4a", 0, 0, 0], ["Co", "24d", 0, 0.25, 0.25], ["Ru", "4b", 0.5, 0.5, 0.5]], "relaxed_in": "r²SCAN", "starting_structure": "a calculated one from the Alexandria database"}, "values": {"mean_charges_e": {"Co": 0.06, "Ru": -0.39}, "mean_basin_volumes_Å3": {"Co": 11.0, "Ru": 14.7}}, "ground_state": {"method": "r²SCAN", "program": "our DFT code", "energy_above_hull_meV_per_atom": 70, "magnetic_order": "ferromagnetic"}, "notes_on_the_results": {"notes": ["The remaining notes are on the crystal's structure and ground state.", "The ground state leaves out spin–orbit coupling, which is strong on Ru, and can change or remove the moments, and with them the order and any gap."]}, "run_times": {"this_property": ["Our DFT code, r²SCAN single point with Bader charges (8 atoms, 1,024 k-points, spin-polarised): 82 s on 4 vCPUs (Intel Xeon)."]}}